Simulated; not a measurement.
{"formula": "NH6AsO4", "space_group": "I-42d", "property": "relaxed structure and ground state", "method": {"name": "AM05", "program": "VASP 6.6.1", "in_general": "The crystal is relaxed with density functional theory in VASP, a plane-wave PAW code, using AM05, a GGA functional, with spin. DFT starts from a learned potential's guess (PET-MAD or PET-OMat) where that lies near the starting structure, and from the starting structure too where the guess goes far. A few collinear magnetic orders are tried wherever a moment survives, and the relaxation keeps the starting symmetry unless such an order lowers it. All this is at 0 K, for perfectly ordered crystals, without zero-point energy, spin–orbit coupling, a Hubbard U or long-range dispersion forces. VASP gives the energies, forces and stresses, and our own optimiser moves the atoms and the cell, with the stress corrected for the finite cutoff.", "caveats": ["In the real crystal, the H of each of the shortest hydrogen bonds lies in one of two places at random. Here it lies midway between them."]}, "values": {"volume_Å3_per_atom": 9.93, "density_g_per_cm3": 2.22, "band_gap_eV": 4.54, "least_direct_gap_eV": 4.61, "magnetic_order": "none"}, "structure": {"cell": {"a": 7.421, "c": 8.653}, "sites": [["N", "4a", 0, 0, 0], ["H", "8d", 0.341, 0.25, 0.125], ["H", "16e", 0.0196, 0.6151, 0.3185], ["As", "4b", 0, 0, 0.5], ["O", "16e", 0.0886, 0.668, 0.8588]], "relaxed_in": "AM05", "starting_structure": "a calculated one from the Materials Project", "before_relaxation": {"space_group": "I-42d", "cell": {"a": 7.633, "c": 8.01}, "sites": [["N", "4a", 0, 0, 0], ["H", "8d", 0.3428, 0.25, 0.125], ["H", "16e", 0.0155, 0.6114, 0.323], ["As", "4b", 0, 0, 0.5], ["O", "16e", 0.0913, 0.6644, 0.8693]]}}, "notes_on_the_results": {"notes": ["Relaxed NH₆AsO₄: space group I-42d, 24 atoms in the primitive cell, 9.93 Å³ per atom, 2.22 g/cm³", "Neighbours: N has 4 H at 1.05 Å. H1 has 2 O at 1.21 Å (174° apart). H2 has 1 N at 1.05 Å, and faces 1 O at 1.80 Å (N–H···O 164°). As has 4 O at 1.69 Å [AsO₄ tetrahedron]. O has 1 H at 1.21 Å and 1 As at 1.69 Å.", "Elemental O couldn't be calculated in AM05, so there is no formation energy.", "Magnetism: no moments survive from a start with parallel spins.", "Band gap (AM05): 4.54 eV, indirect, from a point near k = (0.39, 0.39, 0) to Γ. The least direct gap is 4.61 eV, at Γ. Here k is in the reciprocal axes of the conventional cell."]}, "run_times": {"this_calculation": ["VASP, AM05 single point (24 atoms, 3×3×3 k-mesh, spin-polarised, light settings): 26 s on 32 vCPUs (AMD EPYC).", "The learned potential PET-OMat, finite-difference Hessian to precondition DFT's relaxation, 3 runs (24 atoms): 10 to 15 s each on 4 vCPUs, summing to 40 s.", "VASP, AM05 relaxation, 3 runs (24 atoms): from 73 s (3×3×3 k-mesh, 3 steps) to 2.7 min (3×3×3 k-mesh, 10 steps) on 32 vCPUs (AMD EPYC), summing to 6.5 min.", "VASP, AM05 single point with band energies (24 atoms, 45 k-points, bands at 45 k-points): 1.7 min on 32 vCPUs (AMD EPYC).", "Together these used 4.7 vCPU-hours."]}}